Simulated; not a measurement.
{"formula": "CoTi2S4", "space_group": "C2/m", "property": "vacancy", "of": {"defect": "Co vacancy", "charge": 0}, "method": {"name": "r²SCAN supercell, relaxed in a fixed cell", "program": "dft", "known_error": "In 25 pure metals the vacancy's energy was 0.3 eV from the measured one on average and up to 1.1 eV off; no alloy or metallic compound was checked, and of magnetic compounds only two oxides, whose O vacancies were 0.3 and 0.9 eV too high."}, "notes": ["It is in an antiferromagnetic supercell of 70 atoms that repeats every 10.7 Å.", "In the compound the chemical potential of Co is at most its element's, and wherever it is lower, the vacancy costs less by as much.", "The remaining notes are on the crystal's structure and ground state.", "Without a U, r²SCAN can turn an insulating sulfide or selenide with moments into a metal, as r²SCAN did GaV₄S₈ in our tests, though most such metals had no gap in HSE06 either.", "r²SCAN can give a metal moments that are too large, or that the real one lacks, and can choose the wrong order."], "structure": {"cell": {"a": 12.762, "b": 3.414, "c": 5.906, "beta": 117.47}, "sites": [["Co", "2a", 0, 0, 0], ["Ti", "4i", 0.254, 0, 0.2432], ["S", "4i", 0.1195, 0, 0.7908], ["S", "4i", 0.375, 0, 0.7107]], "relaxed_in": "r²SCAN", "starting_structure": "a calculated one from the Materials Project"}, "values": {"formation_energy_with_its_atom_put_in_its_element_eV": 0.18, "the_same_with_no_atom_moved_eV": 0.28, "element_as": "ferromagnetic fcc Co (space group Fm-3m, lower in r²SCAN than its usual form)", "change_of_net_moment_muB": 1.4}, "ground_state": {"method": "r²SCAN", "program": "dft", "energy_above_hull_meV_per_atom": 0, "magnetic_order": "antiferromagnetic"}, "notes_on_the_results": {"notes": ["Relaxing moves the nearest atoms: 6 S by 0.02 Å outwards.", "A learned potential (PET-OMat) gave DFT its first guess, and found no other low minimum by pushing the atoms around this vacancy."]}, "run_times": {"this_property": ["The learned potential PET-OMat, relaxations of a supercell with a vacancy (69 atoms, 1 defect position): 37 s on 16 vCPUs (AMD EPYC).", "r²SCAN relaxation in a fixed cell, 2 runs (18 k-points, spin-polarised): 79 s (70 atoms, 4 steps) and 80 s (69 atoms, 5 steps) on 16 vCPUs (AMD EPYC).", "r²SCAN single point, 4 runs (spin-polarised): from 10 s (14 atoms, 90 k-points) to 5.9 min (69 atoms, 150 k-points) on 16 vCPUs (AMD EPYC), summing to 7.7 min.", "Together these used 2.9 vCPU-hours.", "Its runs, timed or not, include those on the perfect crystal, but not any shared ones behind its element's energy."]}}